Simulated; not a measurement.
{"formula": "Rb3PmSm2S6", "space_group": "C2/m", "property": "orbital make-up of the electronic states", "method": {"name": "r²SCAN+rVV10, with Löwdin's projections of the states", "program": "our DFT code", "known_error": "In our tests on 61 crystals, our DFT code and VASP agreed within 0.05 eV on a centre and 1 point on a share nine times in ten, but another choice of orbitals often changes a share by 10 to 60% of itself, and typically moves a centre by 0.1 eV, or by 0.3 for an early metal's d and 0.7 for a metal's p."}, "notes": ["Our DFT code projects the states on free atoms' orbitals, made orthogonal by Löwdin's method, and our own script averages over energy, so counts and shares are approximate.", "A shell's centre is the mean energy of the middle 80% of its filled states, over all its element's atoms, and its marks are the means around their 10% and 90% points. Its count includes its share of the bonds, so a formally empty shell has one too.", "Energies are from the valence-band top, and states are counted down to −17 eV. A shell may have gaps between its marks, so its centre is a mean and needn't be a level. Weight in a distant band can pull a mark far out, and the centre too.", "The shares of the highest filled and the lowest empty state are means over any states that are degenerate with them. Those within 0.3 eV can differ, since a flatter band nearby can outweigh that state.", "The rest of the states lies in shells that aren't named, such as most elements' outer s, or in no orbital, as between the atoms. Most metals' empty p shells aren't projected on, so their neighbours' counts and shares take in part of that weight.", "The d shells of Pm and Sm are wide enough to take in part of the neighbours' states, so their weight in the filled states can be too high.", "These states are calculated without spin–orbit coupling, which would split Rb 4p.", "The remaining notes are on the crystal's structure and ground state.", "Pm and Sm are calculated as trivalent, with their 4f electrons held in the core, so those moments and levels are left out. Their PAW files are pslibrary's, regenerated with an added f projector that was set by agreement with VASP.", "Sm's empty 4f level may really lie below the conduction band, and narrow the gap.", "The gap in r²SCAN+rVV10 is usually too narrow, unless a real 4f level lies inside it."], "values": {"filled_shells": {"Rb 4p": {"electrons_per_atom": 6.0, "centre_eV": -9.99, "lower_mark_eV": -10.6, "upper_mark_eV": -9.8}, "Pm 5d": {"electrons_per_atom": 1.8, "centre_eV": null, "lower_mark_eV": null, "upper_mark_eV": -1.0}, "Sm 5d": {"electrons_per_atom": 1.8, "centre_eV": null, "lower_mark_eV": null, "upper_mark_eV": -1.0}, "S 3p": {"electrons_per_atom": 4.9, "centre_eV": -1.28, "lower_mark_eV": -2.2, "upper_mark_eV": -0.4}}, "shares_within_0.3_eV_of_the_valence_band_top_percent": {"S 3p": 95, "Sm 5d": 1, "Pm 5d": 1, "the rest": 3}, "shares_within_0.3_eV_of_the_conduction_band_bottom_percent": {"Sm 5d": 47, "Pm 5d": 25, "S 3p": 8, "the rest": 19}, "shares_of_the_highest_filled_state_percent": {"S 3p": 98, "the rest": 2}, "shares_of_the_lowest_empty_state_percent": {"Sm 5d": 48, "Pm 5d": 25, "S 3p": 7, "the rest": 20}}, "structure": {"cell": {"a": 7.174, "b": 12.426, "c": 7.991, "beta": 107.42}, "sites": [["Rb", "2a", 0, 0, 0], ["Rb", "4g", 0, 0.3336, 0], ["Pm", "2d", 0, 0.5, 0.5], ["Sm", "4h", 0, 0.1666, 0.5], ["S", "4i", 0.2311, 0, 0.6981], ["S", "8j", 0.2335, 0.3326, 0.698]], "relaxed_in": "r²SCAN+rVV10", "starting_structure": "a calculated one from the Alexandria database"}, "ground_state": {"method": "r²SCAN+rVV10", "program": "our DFT code", "energy_above_hull_meV_per_atom": 0, "magnetic_order_without_4f_moments": "none"}, "repeats": [{"of": "the analysis of the shells", "report": ["Where the record gives no value, any figure that this repeat has for it isn't a value either.", "Our own script projected VASP's r²SCAN+rVV10 states of our DFT code's structure on free atoms' orbitals, made orthogonal by Löwdin's method, so counts and shares are approximate.", "Filled states per atom, of the shells that this analysis covers, with their centre, and in brackets their mean energies around the 10% and the 90% mark: Rb 4p, 6.0 electrons at −9.99 eV (−10.59 to −9.75); Pm 5d, 1.8 electrons at −2.63 eV (−10.97 to −1.01); Sm 5d, 1.8 electrons at −2.64 eV (−10.97 to −1.03); S 3p, 4.9 electrons at −1.27 eV (−2.24 to −0.41).", "Energies are from the valence-band top, and states are counted down to −17 eV. A shell may have gaps between its marks, and a little weight in a distant band can pull either one far out. The d shells of Pm and Sm are wide enough to take in part of their neighbours' states, so their counts can be too high.", "The highest energy at which Rb 4p holds most of the states is −9.50 eV, and the next band begins 6.65 eV above that."]}, {"of": "the analysis of the band edges", "report": ["Where the record gives no value, any figure that this repeat has for it isn't a value either.", "Our own script projected VASP's r²SCAN+rVV10 states of our DFT code's structure on free atoms' orbitals, made orthogonal by Löwdin's method, so counts and shares are approximate.", "States within 0.3 eV of the valence-band top: 95% S 3p, 1% Sm 5d, 1% Pm 5d and 3% in other orbitals. The highest filled state itself is 99% S 3p.", "States within 0.3 eV of the conduction-band bottom: 48% Sm 5d, 25% Pm 5d, 9% S 3p and 19% in other orbitals. The lowest empty state itself is 48% Sm 5d, 25% Pm 5d, 7% S 3p and 20% in other orbitals.", "The analysis covers only Pm 5d, Sm 5d and S 3p, so any other shell, such as the s of Rb, Pm and Sm, counts among the other orbitals, however large its part."]}], "notes_on_the_results": {"notes": ["Part of Pm 5d lies far down, among the s bands, which pull its lower mark down to −10.8 eV, and can pull its centre too, which comes out at −2.54 eV, so neither is given as a value.", "Part of Sm 5d lies far down, among the s bands, which pull its lower mark down to −10.8 eV, and can pull its centre too, which comes out at −2.55 eV, so neither is given as a value.", "The highest energy at which Rb 4p holds most of the states is −9.51 eV, and the next band begins 6.65 eV above that."]}, "run_times": {"this_property": ["Our DFT code, r²SCAN+rVV10 single point with density of states (12 atoms, 100 k-points, 800-point k-mesh for the density of states): 46 s on 16 vCPUs (Intel Xeon)."]}}